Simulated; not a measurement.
{"formula": "Y6WO12", "space_group": "R-3", "property": "point defect", "of": {"defect": "Y vacancy"}, "method": {"name": "HSE06 supercell at one k-point, with the atoms held where r²SCAN left them after a search in PBEsol, and corrected for its size", "program": "VASP 6.6.1, with our DFT code for the band gap and the permittivities, and pydefect 0.10.1 for the correction", "known_error": "This sort of defect wasn't checked systematically, but donors' levels deeper than 0.1 eV were 0.3 eV from measured ones on average, and anion vacancies' 0.5 eV; it binds localised holes less deeply than our study in r²SCAN, by up to 2 eV in the widest gaps."}, "notes": ["Charges from +3 to −3 were calculated, in a supercell of 76 atoms whose images lie 9.8 Å apart. There, at one mean-value k-point, away from Γ, VASP relaxed 64 defect structures with PBEsol, and then, with r²SCAN, the best at each charge that the defect held. A relaxation stops, often at its first step in the second functional, once it is predicted to gain under 4 meV more in the first or 8 meV in the second, and that gain is counted. One that runs out of steps may have up to 50 meV left. The size correction (after Kumagai and Oba) uses a static permittivity of 17 to 25 by axis.", "The remaining notes are on the crystal's structure and ground state.", "In a wide-gap oxide of Ti, V, Nb, Ta, Mo or W, the gap in r²SCAN is typically 0 to 15% below the measured edge of absorption, by our tests."], "caution": "Some of these results are doubtful; see the notes after them.", "structure": {"cell": {"a": 9.762, "c": 9.324}, "sites": [["Y", "18f", 0.0419, 0.2545, 0.6439], ["W", "3a", 0, 0, 0], ["O", "18f", 0.0318, 0.2234, 0.4002], ["O", "18f", 0.0374, 0.1824, 0.8878]], "relaxed_in": "r²SCAN", "starting_structure": "a measured one from the Crystallography Open Database"}, "values": {"stable_charges": null, "transition_levels": null}, "ground_state": {"method": "r²SCAN", "program": "our DFT code", "energy_above_hull_meV_per_atom": 0, "magnetic_order": "none"}, "notes_on_the_results": {"notes": ["VASP then ran HSE06 on seven of the defect's structures and on the perfect cell, with the atoms held. Those are the states that were stable in r²SCAN or might become so, and the hybrid hasn't tested any other charge. The valence-band top is the perfect cell's highest level, moved by r²SCAN's step from its k-point to the true top, and the gap of 4.5 eV is HSE06's by our DFT code. These values leave out spin–orbit coupling, which narrows the ground state's gap by 0.09 eV.", "Its levels in HSE06 aren't settled, since not every run finished soundly.", "Counting from the valence-band top, the study from r²SCAN's energies, in the same gap, has (+3/+1) unsettled at 0.84 eV; (+1/−2) at 1.59 eV; (−2/−3) at 1.89 eV. That study's energy at a charge of −2 isn't plain r²SCAN's, whose self-interaction tends to spread a carrier. The trapped hole's energy is taken from its orbital, as calculated in the same structure without that carrier.", "These further numbers aren't settled. By HSE06's own states, at +3, +1, 0, −1, −2 and −3, (+3/+1) lies 0.92 eV above the valence-band top, the metastable (−2/−3) lies 1.63 eV above the valence-band top and (+1/−3) lies 1.73 eV above the valence-band top."]}, "run_times": {"this_property": ["Our DFT code, r²SCAN single point (19 atoms, 54 k-points): 8 s on 4 vCPUs (Intel Xeon).", "Our DFT code, HSE06 single point with band energies (19 atoms, 3×3×3 k-mesh, bands at 4 k-points): 59 s on 16 vCPUs (AMD EPYC).", "Our DFT code, r²SCAN single point with band energies (19 atoms, 100 k-points, bands at 4 k-points): 12 s on 4 vCPUs (AMD EPYC).", "Our DFT code, r²SCAN DFPT Γ-point phonons, permittivity and Born charges with their ground state (19 atoms, 54 k-points, further k-points of its own for the field's response): 30 s on 16 vCPUs (AMD EPYC).", "pydefect, finite-size charge corrections, 86 runs: 2 to 4 s each on 4 vCPUs, summing to 3.5 min.", "Its runs, timed or not, include those on the perfect crystal, and the semilocal search for the defect's structures."]}}